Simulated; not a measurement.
{"material": "amorphous SiO₂/largely crystalline HfO₂ with an oxide layer of Ga", "family": "dipole layers between amorphous silica and largely crystalline hafnia", "design": {"dopant": "Ga", "codopant": null, "share": 50}, "added_cations_1e14_per_cm2": {"Ga": 7.26}, "method": "Learned potentials made this structure. NEP89 quenched the two films, and PET-MAD relaxed them, and then, with every mass set to 25 u, melted the middle of the stack at 5000 K, held it at 3200 K for 4.5 ps, cooled it to 1400 K in 9 ps and then to 100 K, and relaxed it. r²SCAN at 500 eV (PAW, Γ point, dipole correction) then relaxed it for up to 12 steps, towards 0.12 eV/Å. Atoms tagged 0 stayed where the potentials put them, and those tagged 2 moved as one body. The undoped stacks' and crystalline oxides' values were calculated beforehand in the DFT code, with the same PAW files. A threshold shift is the vacuum step of a blank, which is the same stack with a layer of HfO₂, less this stack's.", "check_against_measurements": "This method missed its check: for six elements, differences between mean shifts were 0.32 V off, where 0.25 was allowed and predicting no change gives 0.44. That supports a large change's direction, and not its size. The other quantities are unchecked. No measured shift was compared for Ga.", "limits": "There is no silicon channel, gate metal or fixed charge, and the layer was put at the interface by hand. The potentials have no explicit long-range electrostatics. PET-MAD's energies favour large dipoles more than r²SCAN's do, so it probably exaggerates differences between layers. The slab's free faces can set its gap. The melt's height is fixed by an assumed volume for each oxide, which the added thickness mostly repeats.", "note": "This is one small glass. Its step scatters from glass to glass by 0.6 to 1.2 V, depending on the layer, so only the mean of many is a prediction. A state's shares are as the DFT code divides it among the atoms, and another division would give other shares.", "zero_of_the_shifts": "The blank only adds HfO₂ to HfO₂, which should shift nothing, yet its vacuum step lies 0.26 ± 0.05 V from that of the stack with no layer, for an unknown cause. So the zero of these shifts is unsure by about that much, and those from the blank were mostly more negative than the measured ones.", "threshold_shift_of_all_cells_V": {"mean": 0.137, "standard_error": 0.067, "cells": 128, "mean_from_the_stack_with_no_layer": 0.402}, "r2SCAN": {"vacuum_step_hafnia_less_silica_eV": -1.353, "slab_gap_eV": 3.351, "highest_filled_state_shares": {"O": 0.94, "Si": 0.0, "Hf": 0.05, "Ga": 0.01}, "lowest_empty_state_shares": {"O": 0.57, "Si": 0.06, "Hf": 0.1, "Ga": 0.28}, "threshold_shift_V": -0.424, "largest_force_left_eV_per_angstrom": 0.073, "dopants": {"Ga": {"effective_coordination_number": 3.94, "oxygen_bond_angstrom": 1.861, "share_of_its_oxygens_on_Si": 0.65, "share_of_its_oxygens_on_Hf": 0.5}}, "Si_O_Si_bridges": 38, "oxygens_on_one_Si": 20, "O_O_bonds": 0}, "structure_from_the_learned_potentials": {"cell_angstrom": [10.5, 10.5, 29.0], "elements": "O O Si O Si Si Si O O O O Si O O O O O O O Si O Si O Si O Si Si O O Si O Si O O O O O Si O O Si O Si Si O O Si O O O O Si Si O O O Si O Si O O O O O O O O Si O Si Si O O O O O Hf O O Hf Hf Hf O O Hf O O O O O Hf O O Hf Hf Hf Hf O O O O O Hf O Hf O O O Hf O O O O O O O Hf Hf Hf Hf Hf O Hf Hf O O O O O O Hf O O Hf O O O Hf O O Hf O O O Ga O Ga Ga Ga O Ga O O Ga O O Ga Ga O O O O O O", "tags": "10101110010010010110101010010010010000111011101000000100111001110110001011212111111121122221121212111121122121122222111111212111111121111221111111111111111111111111", "positions_angstrom": [[3.528, 1.067, 9.946], [4.858, 1.587, 7.702], [4.949, 6.764, 9.64], [4.294, 5.002, 6.781], [2.614, 9.071, 13.167], [3.778, 0.847, 11.512], [9.744, 5.387, 13.981], [9.667, 4.363, 6.185], [8.791, 8.791, 8.328], [3.51, 9.817, 12.049], [9.619, 6.216, 7.848], [8.195, 3.984, 6.806], [4.484, 5.636, 10.724], [8.882, 0.385, 5.234], [7.023, 5.058, 6.45], [9.259, 3.054, 10.629], [2.601, 3.229, 5.969], [5.212, 1.352, 11.917], [6.542, 3.357, 10.314], [2.325, 1.642, 6.07], [9.77, 5.761, 12.397], [7.65, 1.052, 6.08], [9.168, 3.84, 14.271], [9.894, 7.629, 8.585], [6.611, 9.521, 12.594], [5.708, 5.776, 7.038], [1.197, 8.036, 6.309], [8.149, 5.415, 10.368], [0.794, 8.129, 7.906], [0.125, 5.529, 6.755], [5.619, 7.911, 10.622], [8.999, 10.402, 8.334], [2.305, 1.253, 7.673], [1.943, 2.903, 14.264], [0.942, 1.291, 5.327], [7.701, 0.554, 7.632], [5.988, 5.991, 8.625], [3.509, 1.893, 8.58], [8.371, 9.677, 16.267], [7.837, 7.399, 11.953], [2.737, 3.31, 12.852], [0.524, 9.231, 5.456], [9.3, 1.506, 11.125], [5.08, 8.102, 14.812], [1.738, 10.161, 13.966], [8.339, 3.732, 8.403], [8.948, 6.504, 11.212], [3.242, 3.494, 8.589], [4.696, 9.592, 7.146], [5.389, 7.23, 6.376], [7.774, 2.646, 6.027], [4.857, 0.524, 6.444], [4.173, 8.086, 7.053], [1.967, 7.738, 12.569], [3.883, 7.493, 8.547], [3.593, 0.827, 5.461], [8.027, 3.87, 9.945], [5.67, 9.453, 15.394], [6.386, 8.072, 12.048], [1.544, 5.079, 7.415], [6.196, 0.616, 5.546], [0.11, 1.163, 11.958], [2.647, 1.809, 12.209], [9.914, 7.341, 10.202], [0.556, 6.672, 5.688], [9.115, 0.472, 9.869], [2.34, 2.823, 17.219], [10.387, 0.167, 5.814], [2.803, 8.039, 6.193], [2.924, 4.26, 7.184], [9.782, 10.417, 15.964], [10.269, 0.291, 7.424], [4.96, 2.804, 20.552], [8.453, 1.022, 20.98], [6.057, 4.59, 21.942], [2.952, 4.476, 19.391], [1.782, 6.337, 22.919], [5.068, 6.321, 20.452], [9.865, 2.988, 18.449], [2.073, 6.358, 18.9], [5.148, 6.541, 17.947], [2.137, 4.647, 15.942], [0.175, 9.044, 15.756], [8.396, 8.22, 20.883], [9.468, 1.088, 22.697], [7.379, 2.724, 19.341], [2.435, 10.056, 17.26], [6.056, 1.09, 21.95], [8.254, 2.838, 23.044], [3.112, 8.088, 22.881], [6.945, 6.342, 21.324], [1.454, 7.007, 16.498], [3.32, 5.66, 17.238], [1.783, 9.834, 22.923], [4.074, 8.072, 21.035], [6.946, 2.839, 21.325], [1.474, 3.022, 19.208], [8.252, 6.332, 23.04], [1.135, 8.031, 19.258], [0.264, 4.342, 16.47], [5.458, 3.883, 15.771], [3.756, 7.673, 18.894], [9.469, 4.588, 22.684], [9.794, 9.672, 18.851], [6.353, 3.109, 17.492], [3.108, 1.086, 22.87], [0.031, 2.83, 21.981], [6.819, 1.789, 14.43], [6.946, 9.84, 21.328], [8.544, 4.575, 20.871], [2.59, 6.422, 21.027], [8.251, 9.834, 23.05], [0.03, 6.336, 21.984], [0.03, 9.834, 21.992], [6.055, 8.09, 21.951], [0.743, 4.583, 23.757], [4.054, 4.559, 21.057], [4.029, 1.079, 21.048], [6.591, 10.227, 17.047], [9.003, 4.907, 18.815], [9.5, 2.836, 16.348], [7.543, 6.36, 19.381], [9.468, 8.088, 22.693], [8.324, 8.234, 18.807], [3.11, 4.59, 22.869], [7.315, 10.168, 19.096], [7.806, 1.54, 17.129], [2.49, 9.763, 20.992], [10.289, 0.95, 17.123], [5.292, 6.793, 15.762], [5.244, 5.096, 14.367], [4.984, 9.835, 20.508], [0.742, 1.088, 23.766], [8.994, 1.125, 18.993], [6.687, 4.548, 12.948], [8.03, 1.597, 12.184], [0.461, 1.243, 19.768], [1.782, 2.835, 22.917], [0.741, 8.082, 23.764], [6.479, 8.217, 17.787], [1.358, 9.983, 19.228], [0.501, 5.013, 19.228], [2.936, 1.146, 19.222], [2.455, 2.79, 21.078], [0.902, 1.271, 13.573], [8.085, 4.162, 17.034], [10.121, 7.188, 16.17], [5.453, 4.238, 11.423], [6.531, 0.725, 12.984], [9.353, 6.809, 17.776], [2.028, 8.752, 16.043], [3.272, 5.496, 14.369], [2.005, 4.464, 12.01], [7.7, 3.039, 13.438], [9.912, 1.092, 14.782], [5.514, 7.38, 13.358], [3.344, 1.259, 17.437], [2.015, 5.992, 12.983], [0.83, 5.486, 14.328], [3.426, 8.481, 14.6], [5.169, 1.276, 17.279], [4.337, 3.724, 12.9], [5.672, 4.714, 18.376], [9.031, 6.508, 14.888]]}, "structure_after_r2SCAN": {"cell_angstrom": [10.5, 10.5, 29.0], "elements": "O O Si O Si Si Si O O O O Si O O O O O O O Si O Si O Si O Si Si O O Si O Si O O O O O Si O O Si O Si Si O O Si O O O O Si Si O O O Si O Si O O O O O O O O Si O Si Si O O O O O Hf O O Hf Hf Hf O O Hf O O O O O Hf O O Hf Hf Hf Hf O O O O O Hf O Hf O O O Hf O O O O O O O Hf Hf Hf Hf Hf O Hf Hf O O O O O O Hf O O Hf O O O Hf O O Hf O O O Ga O Ga Ga Ga O Ga O O Ga O O Ga Ga O O O O O O", "tags": "10101110010010010110101010010010010000111011101000000100111001110110001011212111111121122221121212111121122121122222111111212111111121111221111111111111111111111111", "positions_angstrom": [[3.596, 1.082, 9.939], [4.858, 1.587, 7.702], [4.964, 6.809, 9.616], [4.294, 5.002, 6.781], [2.537, 9.203, 13.127], [3.761, 0.958, 11.523], [9.691, 5.569, 13.934], [9.667, 4.363, 6.185], [8.791, 8.791, 8.328], [3.466, 9.936, 12.042], [9.619, 6.216, 7.848], [8.195, 3.984, 6.806], [4.499, 5.728, 10.731], [8.882, 0.385, 5.234], [7.023, 5.058, 6.45], [9.255, 3.109, 10.625], [2.601, 3.229, 5.969], [5.156, 1.477, 12.031], [6.537, 3.388, 10.316], [2.325, 1.642, 6.07], [9.744, 5.844, 12.339], [7.65, 1.052, 6.08], [9.085, 4.04, 14.218], [9.894, 7.629, 8.585], [6.736, 9.692, 12.319], [5.708, 5.776, 7.038], [1.197, 8.036, 6.309], [8.115, 5.463, 10.329], [0.794, 8.129, 7.906], [0.125, 5.529, 6.755], [5.642, 8.008, 10.504], [8.999, 10.402, 8.334], [2.305, 1.253, 7.673], [1.863, 3.056, 14.129], [0.942, 1.291, 5.327], [7.701, 0.554, 7.632], [5.988, 5.991, 8.625], [3.509, 1.893, 8.58], [8.214, 9.984, 16.213], [7.789, 7.442, 11.913], [2.659, 3.457, 12.716], [0.524, 9.231, 5.456], [9.268, 1.555, 11.11], [5.017, 8.317, 14.674], [1.695, 10.311, 13.971], [8.339, 3.732, 8.403], [8.901, 6.562, 11.171], [3.242, 3.494, 8.589], [4.696, 9.592, 7.146], [5.389, 7.23, 6.376], [7.774, 2.646, 6.027], [4.857, 0.524, 6.444], [4.173, 8.086, 7.053], [1.832, 7.909, 12.519], [3.883, 7.493, 8.547], [3.593, 0.827, 5.461], [8.016, 3.909, 9.936], [5.61, 9.739, 15.084], [6.388, 8.22, 11.929], [1.544, 5.079, 7.415], [6.196, 0.616, 5.546], [0.082, 1.181, 11.928], [2.588, 1.95, 12.087], [9.91, 7.375, 10.193], [0.556, 6.672, 5.688], [9.096, 0.513, 9.856], [2.209, 3.118, 17.038], [10.387, 0.167, 5.814], [2.803, 8.039, 6.193], [2.924, 4.26, 7.184], [9.623, 10.724, 15.885], [10.269, 0.291, 7.424], [4.644, 3.197, 20.34], [8.1, 1.421, 20.803], [5.724, 4.99, 21.742], [2.635, 4.88, 19.159], [1.449, 6.736, 22.718], [4.757, 6.704, 20.21], [9.611, 3.351, 18.325], [1.769, 6.764, 18.624], [4.946, 6.89, 17.862], [2.1, 4.842, 15.802], [-0.024, 9.348, 15.641], [8.059, 8.587, 20.682], [9.134, 1.487, 22.496], [7.14, 3.134, 19.171], [2.251, 10.384, 17.096], [5.722, 1.489, 21.749], [7.92, 3.237, 22.843], [2.778, 8.488, 22.68], [6.612, 6.742, 21.123], [1.253, 7.387, 16.46], [3.169, 6.011, 17.03], [1.449, 10.233, 22.722], [3.729, 8.468, 20.831], [6.612, 3.238, 21.124], [1.208, 3.402, 19.006], [7.918, 6.732, 22.839], [0.876, 8.428, 19.11], [0.207, 4.586, 16.378], [5.143, 4.075, 15.624], [3.467, 8.04, 18.687], [9.136, 4.988, 22.484], [9.504, 10.036, 18.746], [6.147, 3.443, 17.326], [2.774, 1.485, 22.67], [-0.303, 3.23, 21.78], [6.799, 1.892, 14.433], [6.612, 10.239, 21.127], [8.203, 5.018, 20.677], [2.289, 6.798, 20.84], [7.917, 10.233, 22.849], [-0.304, 6.735, 21.783], [-0.304, 10.233, 21.792], [5.721, 8.489, 21.75], [0.409, 4.983, 23.556], [3.712, 4.953, 20.854], [3.717, 1.471, 20.867], [6.389, 10.603, 16.808], [8.709, 5.274, 18.647], [9.365, 3.154, 16.247], [7.159, 6.763, 19.136], [9.134, 8.488, 22.492], [8.022, 8.623, 18.6], [2.776, 4.989, 22.668], [7.03, 10.548, 18.914], [7.645, 1.876, 17.003], [2.182, 10.16, 20.805], [10.156, 1.25, 17.047], [5.266, 7.024, 15.626], [5.152, 5.313, 14.237], [4.664, 10.23, 20.307], [0.409, 1.488, 23.565], [8.733, 1.483, 18.865], [6.636, 4.643, 12.915], [8.008, 1.695, 12.184], [0.19, 1.621, 19.657], [1.448, 3.234, 22.716], [0.408, 8.482, 23.564], [6.175, 8.647, 17.58], [1.062, 10.376, 19.03], [0.19, 5.407, 19.059], [2.654, 1.525, 19.041], [2.151, 3.208, 20.881], [0.842, 1.439, 13.538], [7.884, 4.484, 16.834], [9.94, 7.522, 16.064], [5.442, 4.302, 11.391], [6.514, 0.786, 13.008], [9.078, 7.167, 17.621], [1.849, 9.093, 15.878], [3.205, 5.718, 14.204], [1.909, 4.609, 11.887], [7.653, 3.142, 13.394], [9.81, 1.364, 14.692], [5.446, 7.627, 13.213], [3.154, 1.55, 17.283], [1.917, 6.142, 12.848], [0.78, 5.682, 14.256], [3.353, 8.633, 14.53], [4.97, 1.593, 17.114], [4.246, 3.878, 12.803], [5.431, 5.018, 18.179], [8.958, 6.722, 14.773]]}, "run_times": ["melt and quench of 2 cells with the learned potential PET-MAD, 64 runs (164 atoms): 2,658 to 6,344 s each on 4 vCPUs (AMD EPYC, Intel Xeon).", "r²SCAN relaxation, 128 runs (164 atoms): 89 to 1,094 s each on 16 vCPUs (AMD EPYC, Intel Xeon).", "HSE06 single point, 4 runs (164 atoms): 358 to 728 s each on 16 vCPUs (AMD EPYC, Intel Xeon)."]}